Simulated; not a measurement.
{"formula": "KNaPaCl6", "space_group": "P-31c", "property": "magnetic ordering temperature, exchange couplings and magnons", "method": {"name": "r²SCAN+rVV10 fit to collinear orders' energies, with a classical Monte Carlo", "program": "The DFT code and UppASD 6.0.2", "known_error": "Our tests had too few crystals with such spins to give its error."}, "notes": ["These values belong to the calculated collinear order, which may well not be the real one, and another order would have others.", "The couplings are from the energies of collinear orders, with the relaxed crystal held. 9 runs were made, in cells of up to 36 atoms. The k-meshes have 8 to 32 points.", "The remaining notes are on the crystal's structure and ground state.", "Few compounds of Pa have been made, so a missing competing phase is likelier than usual.", "A partly filled 5f shell has several states in r²SCAN, and a calculation can end in one that is up to 0.1 eV per atom above the lowest, with another gap and another ranking of the magnetic orders.", "r²SCAN puts the filled 5f levels of protactinium too high and the empty ones too low, so the real gap may be much wider than r²SCAN's, as it was by 1.5 to 2 eV in our tests of three dioxides.", "With spin–orbit coupling a gap in r²SCAN+rVV10 is usually too narrow, so it needn't be nearer the real one than the gap without.", "r²SCAN+rVV10 can choose the wrong magnetic order, or give one to a crystal that really has none."], "caution": "Some of these results are doubtful; see the notes after them.", "values": {"curie_temperature_K": null}, "structure": {"cell": {"a": 7.067, "c": 12.899}, "sites": [["K", "2b", 0, 0, 0], ["Na", "2c", "1/3", "2/3", 0.25], ["Pa", "2d", "2/3", "1/3", 0.25], ["Cl", "12i", 0.0134, 0.3703, 0.6329]], "relaxed_in": "r²SCAN+rVV10", "starting_structure": "a calculated one from the Alexandria database"}, "ground_state": {"method": "r²SCAN+rVV10", "program": "dft", "energy_above_hull_meV_per_atom": 6, "magnetic_order": "ferromagnetic", "kind_of_order_is_decided_in_this_method": false}, "notes_on_the_results": {"notes": ["Because of the f moments of Pa, none of the figures below is given as a value.", "They are fitted to E = −Σ J e·e over pairs of unit vectors, so a positive J favours parallel spins. There are 2 couplings, out to 7.6 Å, which take in those of longer bonds. The fit misses the energies by 0.00 meV per spin, where those energies span 0.04 meV per spin. The spins are Pa 1.0 μB, by the orders' net moments. Spin–orbit coupling is left out, and the functional describes the f moments of Pa badly, so what follows may be far from the truth.", "No coupling reaches 0.01 meV, so its spins are as good as free, and there are no values.", "The remaining notes are on the crystal's structure and ground state.", "The ground state's moments on protactinium are the spins alone, without the orbital moments that spin–orbit coupling brings. The real moments on protactinium, and their order, may be quite different, or they may vanish.", "The magnetic order is undecided, since the lowest states are too close to rank with confidence. The spins lie 7.1 Å or more apart and hardly couple, so they would be paramagnetic at all but the lowest temperatures."]}, "run_times": {"this_property": ["r²SCAN+rVV10 single point, 2 runs (18 atoms, 32 k-points, spin-polarised): 27 to 32 s each on 4 vCPUs (Intel Xeon).", "r²SCAN+rVV10 single point, 7 runs (36 atoms, spin-polarised): from 13 s (16 k-points) to 31 s (12 k-points) on 16 vCPUs (Intel Xeon), summing to 2.2 min.", "Together these used 40 vCPU-minutes."]}}